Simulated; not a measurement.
{"material": "amorphous La₃₈Zr₂₅Al₁₉Hf₁₈ oxynitride with 34% N", "family": "amorphous high-κ oxides", "design": {"base": "La", "second": "Zr", "second_percent": 25, "third": "Hf", "third_percent": 18, "fourth": "Al", "fourth_percent": 19, "nitrogen": 34}, "nominal_atomic_percent": {"Al": 7.71, "Hf": 7.3, "La": 15.41, "N": 20.21, "O": 39.23, "Zr": 10.14}, "method": "One cell of this glass, which learned potentials quenched from the melt and DFT then relaxed. One cell's values scatter about the glass's. Springs kept the hot anions from pairing. So fast a quench leaves more disorder than a real glass has, and the composition may really crystallise or unmix. VASP then calculated the cells in r²SCAN+rVV10 at one k-point, without spin. A cell counts as relaxed if no force is over 0.15 eV/Å. A learned potential proposes how the ions follow a strain or a field, and directions in which it slides are pinned. That can leave one cell's modulus a fifth too high. The moduli are Voigt's averages, an upper bound. Neighbours are counted within 1.32 times the cation's usual distance to its three nearest anions, and their means are over the cations. The mean bond length averages each kind of bond's median. The formation energy is from the elements' crystals and molecules, whose runs had their own cutoff and k-meshes, with no correction. The electrons' responses are plain r²SCAN's. The spectrum is of independent electrons on a finer mesh, with the empty bands raised by HSE06's shift. Tauc's line is fitted where α is 30,000 to 200,000 per cm, and no gap is given where it ends well below the cells' lowest transitions. The index is at 633 nm, from ε∞ in a finite field, with that spectrum's dispersion.", "check_against_measurements": {"summary": "Against measurements on dense films and bulk glasses of oxides and oxynitrides, this method's mean error, and its root-mean-square error in a change, were: density 1% low and 5% (45 cases); Young's modulus 18% low and 21% (29 cases); index 1% high and 3% (34 cases); dielectric constant κ 3% low and 37% (76 cases); Tauc gap 13% low and 23% (31 cases, and 1 with no value). Over amorphous materials of all sorts, they were 1% high and 2% for 50 bond lengths, and 1% high and 13% for 53 coordination numbers. No formation energy or thermal conductivity was compared.", "properties": {"density": {"bar": "met", "least_change_taken_as_resolved": "12%"}, "Young's modulus": {"bar": "missed, with an error in a change of 21% (23% among films), against a bar of 11% and 64% for predicting no change", "least_change_taken_as_resolved": "26%"}, "refractive index": {"bar": "missed, with an error in a change of 4.1% among films, against a bar of 3.5% and 19% for predicting no change", "least_change_taken_as_resolved": "7%"}, "dielectric constant κ": {"bar": "missed, with an error in a change of 37% (45% among films), against a bar of 15% and 90% for predicting no change", "least_change_taken_as_resolved": "57%"}, "Tauc gap": {"bar": "missed, with an error in a change of 23%, against a bar of 9% and 39% for predicting no change", "least_change_taken_as_resolved": "26%"}, "mean bond length": {"bar": "missed, with an error in a change of 2.7% among films, against a bar of 2% and 22% for predicting no change", "least_change_taken_as_resolved": "4%"}, "mean coordination number": {"bar": "missed, with an error in a change of 13% (15% among films), against a bar of 10% and 69% for predicting no change", "least_change_taken_as_resolved": "17%"}}}, "known_limit": "In the comparison with measurements, five of nine films with much La or Zr had a calculated κ of 1.6 to 1.8 times the measured one, though two of LaLuO₃ had a third too little. So a rise in κ that comes from adding either may not be real.", "atoms_in_the_cell": {"Al": 8, "Hf": 7, "La": 16, "N": 20, "O": 40, "Zr": 10}, "density_g_per_cm3": 6.082, "youngs_modulus_gpa": 103.565, "mean_coordination": 5.585, "mean_bond_length_angstrom": 2.251, "formation_energy_ev_per_atom": -2.913, "static_dielectric_constant": 23.114, "refractive_index": 2.239, "tauc_gap_ev": 3.476, "bulk_modulus_gpa": 101.103, "shear_modulus_gpa": 38.955, "electronic_dielectric_constant": 4.754, "hse06_gap_between_levels_at_gamma_ev": 3.569, "failures": [], "structure_from_the_learned_potential": {"cubic_cell_side_angstrom": 11.477, "positions_angstrom": {"Al": [[2.12, 10.42, 5.499], [7.858, 5.381, 6.801], [1.404, 6.139, 3.549], [2.805, 7.516, 5.079], [0.649, 8.619, 7.486], [5.793, 9.144, 0.694], [8.202, 7.292, 0.696], [0.51, 9.088, 0.756]], "Hf": [[4.097, 0.858, 4.612], [3.566, 0.948, 7.89], [9.204, 2.405, 7.02], [9.332, 5.506, 3.794], [5.689, 3.02, 7.765], [0.431, 0.699, 7.529], [6.586, 4.571, 1.458]], "La": [[6.798, 2.917, 4.443], [5.664, 1.036, 1.403], [10.938, 5.797, 0.842], [3.062, 5.818, 8.002], [8.454, 8.564, 6.498], [6.071, 6.729, 9.598], [10.871, 5.683, 8.466], [3.01, 3.383, 2.198], [8.824, 10.196, 2.898], [6.462, 11.315, 9.203], [0.796, 0.43, 1.937], [6.021, 7.159, 3.791], [2.87, 9.152, 9.885], [3.35, 6.765, 0.961], [1.979, 3.365, 5.788], [8.22, 3.581, 9.855]], "N": [[9.9, 1.024, 2.813], [9.405, 7.172, 10.795], [10.308, 1.545, 8.677], [2.344, 2.933, 11.384], [10.911, 9.418, 2.17], [3.894, 10.153, 4.94], [8.726, 10.201, 9.489], [10.983, 1.579, 0.164], [2.316, 7.831, 3.3], [6.504, 9.899, 7.159], [5.191, 1.129, 6.459], [3.851, 10.505, 8.343], [4.803, 1.759, 9.351], [5.098, 3.301, 0.804], [11.139, 6.513, 3.86], [2.142, 0.675, 6.196], [9.105, 4.335, 7.697], [6.023, 4.337, 9.306], [1.607, 8.668, 5.965], [5.959, 0.631, 3.777]], "O": [[4.303, 7.789, 8.352], [1.042, 2.43, 3.531], [8.296, 6.394, 5.331], [1.445, 7.596, 8.691], [4.741, 8.237, 11.067], [7.345, 2.551, 2.168], [1.027, 7.499, 0.222], [8.233, 1.145, 5.636], [3.682, 3.482, 7.418], [10.155, 3.876, 2.593], [9.991, 9.421, 4.85], [2.298, 5.745, 5.06], [7.497, 1.98, 8.167], [4.823, 5.652, 2.354], [7.189, 5.016, 3.345], [0.374, 10.275, 8.051], [3.653, 5.546, 10.257], [10.453, 8.008, 7.793], [11.059, 1.956, 6.08], [11.213, 10.055, 10.875], [11.081, 4.389, 10.396], [8.255, 1.312, 11.151], [9.164, 3.652, 5.002], [4.878, 8.797, 2.192], [6.523, 4.296, 6.345], [5.768, 10.73, 11.456], [1.691, 1.506, 8.821], [8.945, 6.627, 2.149], [1.687, 5.267, 2.064], [1.115, 4.603, 7.609], [7.525, 6.8, 7.797], [7.24, 9.422, 4.511], [2.099, 9.925, 1.022], [6.735, 6.314, 0.399], [4.497, 7.427, 5.583], [1.346, 10.487, 3.881], [7.464, 8.83, 1.196], [8.467, 4.194, 0.55], [3.383, 0.47, 2.585], [3.896, 2.86, 4.345]], "Zr": [[3.214, 9.748, 2.897], [10.048, 8.776, 9.743], [10.577, 2.41, 4.067], [6.717, 11.277, 5.525], [9.253, 2.355, 1.301], [0.104, 8.654, 3.949], [0.692, 2.667, 10.334], [9.846, 0.33, 10.274], [4.643, 9.214, 6.886], [4.236, 3.464, 10.455]]}}, "structure_relaxed_by_dft": {"cubic_cell_side_angstrom": 11.466, "positions_angstrom": {"Al": [[2.119, 10.414, 5.501], [7.845, 5.385, 6.792], [1.394, 6.129, 3.558], [2.805, 7.499, 5.077], [0.645, 8.607, 7.466], [5.789, 9.128, 0.705], [8.203, 7.28, 0.701], [0.52, 9.073, 0.749]], "Hf": [[4.077, 0.862, 4.595], [3.562, 0.958, 7.898], [9.195, 2.404, 7.006], [9.314, 5.494, 3.806], [5.691, 3.026, 7.735], [0.432, 0.698, 7.509], [6.574, 4.574, 1.461]], "La": [[6.781, 2.911, 4.431], [5.659, 1.038, 1.379], [10.93, 5.787, 0.856], [3.048, 5.803, 7.988], [8.443, 8.563, 6.516], [6.054, 6.711, 9.59], [10.848, 5.684, 8.459], [3.005, 3.388, 2.204], [8.816, 10.163, 2.898], [6.456, 11.313, 9.197], [0.803, 0.447, 1.921], [6.032, 7.162, 3.795], [2.868, 9.115, 9.872], [3.344, 6.756, 0.966], [1.962, 3.342, 5.797], [8.204, 3.589, 9.839]], "N": [[9.895, 1.014, 2.78], [9.418, 7.182, 10.792], [10.304, 1.549, 8.664], [2.334, 2.932, 11.373], [10.91, 9.388, 2.169], [3.89, 10.15, 4.933], [8.729, 10.193, 9.47], [10.978, 1.596, 0.15], [2.311, 7.811, 3.299], [6.496, 9.892, 7.158], [5.206, 1.144, 6.446], [3.841, 10.494, 8.339], [4.811, 1.752, 9.357], [5.082, 3.304, 0.794], [11.118, 6.503, 3.871], [2.154, 0.696, 6.185], [9.095, 4.335, 7.686], [6.01, 4.339, 9.279], [1.615, 8.66, 5.956], [5.953, 0.638, 3.764]], "O": [[4.292, 7.783, 8.343], [1.025, 2.424, 3.531], [8.284, 6.402, 5.337], [1.431, 7.572, 8.67], [4.746, 8.233, 11.056], [7.321, 2.574, 2.145], [1.04, 7.49, 0.212], [8.236, 1.126, 5.614], [3.677, 3.456, 7.422], [10.135, 3.872, 2.601], [9.994, 9.425, 4.864], [2.275, 5.735, 5.08], [7.492, 1.981, 8.15], [4.825, 5.637, 2.349], [7.19, 5.019, 3.344], [0.384, 10.263, 8.031], [3.646, 5.547, 10.242], [10.445, 7.997, 7.769], [11.053, 1.954, 6.07], [11.228, 10.049, 10.87], [11.034, 4.392, 10.395], [8.245, 1.306, 11.146], [9.145, 3.648, 5.011], [4.871, 8.785, 2.197], [6.514, 4.302, 6.331], [5.779, 10.713, 11.453], [1.696, 1.514, 8.797], [8.94, 6.62, 2.157], [1.674, 5.267, 2.07], [1.116, 4.542, 7.669], [7.531, 6.787, 7.813], [7.226, 9.389, 4.502], [2.116, 9.895, 1.018], [6.737, 6.308, 0.393], [4.493, 7.411, 5.58], [1.354, 10.474, 3.879], [7.457, 8.808, 1.21], [8.475, 4.21, 0.545], [3.379, 0.499, 2.579], [3.897, 2.866, 4.342]], "Zr": [[3.197, 9.73, 2.892], [10.064, 8.77, 9.727], [10.545, 2.395, 4.06], [6.704, 11.269, 5.502], [9.244, 2.371, 1.284], [0.105, 8.647, 3.956], [0.689, 2.682, 10.297], [9.836, 0.331, 10.262], [4.635, 9.213, 6.884], [4.219, 3.455, 10.442]]}}, "run_times": ["melt and quench on the learned potential PET-MAD-S 1.6 (with VASP's single points, to correct its pressure), 6 runs (99 to 101 atoms): 7,372 to 10,157 s each on 4 vCPUs (AMD EPYC).", "r²SCAN+rVV10 relaxation in VASP, 6 runs (99 to 101 atoms): 615 to 2,028 s each on 16 vCPUs (AMD EPYC, Intel Xeon).", "r²SCAN response to a field in VASP, 4 runs (99 to 101 atoms): 3,178 to 3,756 s each on 16 vCPUs (AMD EPYC).", "r²SCAN+rVV10 force constants in VASP, 4 runs (99 to 101 atoms): 807 to 1,447 s each on 16 vCPUs (AMD EPYC, Intel Xeon).", "r²SCAN+rVV10 elastic constants in VASP, 6 runs (99 to 101 atoms): 1,488 to 4,738 s each on 16 vCPUs (AMD EPYC, Intel Xeon).", "HSE06 levels in VASP, 4 runs (99 to 101 atoms): 368 to 746 s each on 16 vCPUs (AMD EPYC, Intel Xeon).", "r²SCAN optical spectrum in VASP, 4 runs (99 to 101 atoms): 887 to 1,207 s each on 16 vCPUs (AMD EPYC, Intel Xeon)."]}